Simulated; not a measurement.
{"step": "SiBr2Cl* → SiBrCl* + Br*", "face": "C54-TiSi₂(131)", "about": "Part of a network of reactions for the thermal atomic layer deposition of TiSi2 on itself. The slab was cut from the crystal at rev-vdW-DF2's lattice (a = 4.805, b = 8.267, c = 8.541 Å), and is 7.5 Å thick, with its lowest 50% of atoms held and Si and Ti outermost. In rev-vdW-DF2 its surface energy is 10% above that of the lowest face that was tried, (111), at chemical potentials midway between those of the film's equilibria with its two neighbouring solids. In rev-vdW-DF2's tests of this slab with Cl, CO and an adatom, a finer k-mesh than the energies' moved an energy of adsorption by up to 0.01 eV (0.8%), a wider cell (where the site was the same) by 0.008 eV (0.5%), and more held layers by 0.01 eV (0.7%), where the percentages are of those energies' mean size. By rev-vdW-DF2's static energies this ending would take up more Si even at the film's Si-poor limit, so a lone fragment here binds to a face that would probably be partly covered. The film is taken to be this form of the crystal, though it may grow in another, or be amorphous.", "method": "Plane-wave PAW DFT in our DFT code. rev-vdW-DF2 made the structures and vibrations, from starts that learned potentials proposed, and r²SCAN+rVV10, optB88-vdW and RPBE are single points on those structures. optB88-vdW is close kin to rev-vdW-DF2, so their agreement shows little, and RPBE has no dispersion, so it binds large fragments too weakly. A star marks what is adsorbed. Each fragment is alone in its cell on a clean face, where a film that grows is crowded and rough. Energies are electronic, with no zero-point energy unless they say so. The slab is Ti24Si48, with its lowest 36 atoms held, in a cell of 1.11 nm² by 25 Å, with a dipole correction. Its k-mesh is 2×2 shifted for structures and 3×3 shifted for energies, which are extrapolated from a Gaussian smearing of 0.2 eV. Each energy had a search for lower electronic states. rev-vdW-DF2's also tested for a magnet, and the other methods have spin only where it found one. Wavenumbers are with the slab held still, so by the reduced mass the stretch of a bond to one of its atoms is too low, by up to about half where that atom is much the lighter. Reactants and products are each at their lowest found, and apart, from runs that aren't among those timed here. Atoms count as bonded within 1.22 times the sum of their covalent radii plus 0.1 Å, and hollows of different stacking aren't told apart.", "search": "The learned potential PET-MAD began 18 scans and 40 guesses with the bonds half made, and refined the lowest, which it also tried at 24 other places. Another learned potential climbed from 32 copies of the lowest tops. DFT tried 2 of the lowest paths, and a lower one may exist. Moves between sites and conformers are taken to be faster than the step. One calculator jumped between all these structures, which is the likely cause of any warning on its trajectory's energy.", "known_errors": ["Against 15 barriers of small molecules on Ru, Rh, Ir and NiAl, derived from measurements (three are those of functionals that match molecular beams, one of them RPBE), the mean absolute error was 0.41 eV (46% of the mean size) in rev-vdW-DF2, 0.50 (55%) in r²SCAN+rVV10, 0.35 (39%) in optB88-vdW and 0.16 (18%) in RPBE. On average rev-vdW-DF2 put the 7 from the gas 0.56 eV (77%) too low, the 5 splittings on the surface 0.29 eV (31%) too low and the 3 recombinations 0.28 eV (22%) too high. In rev-vdW-DF2, 29 differences between them of over 0.2 eV (0.87 on average) were 58% off, and 86% had the right sign. So rev-vdW-DF2 missed our pass mark (0.2 eV and 25%, with differences under 50% off and 85% right in sign). RPBE met it. Trends between faces are barely tested. No measured case had a halogen, a precursor or a large ligand, or was on Mo or a silicide.", "A random 162 steps were searched again on PET-MAD alone, about three times as hard and from another seed. In rev-vdW-DF2 its top was over 0.1 eV lower (about 14% of a typical barrier) in 24, and that much higher in 11. Only 10 of the lower ones were converged saddles that lead to the products, and those were at most 0.5 eV lower.", "As a test of the program alone, VASP made r²SCAN+rVV10 single points on the same structures for 1099 steps of smaller fragments without spin. Its barriers differed from our DFT code's by a mean 0.004 eV (0.6% of their mean size), and by at most 0.03."], "outcome": "The top is a saddle that was converged on DFT's forces, with a negative curvature along its mode. DFT relaxations from its two sides gave the structures before and after it. Those could stop at 0.05 eV/Å, so either may be a shelf and no true minimum. The saddle's mode hardly changes the reacting Si–Br distance, so it's mainly another motion, such as a turn, a slide or an approach to the slab.", "top_above_the_reactants_eV": {"rev-vdW-DF2": 0.5, "r²SCAN+rVV10": 0.45, "optB88-vdW": 0.48, "RPBE": 0.42, "range": "0.08 eV, 17% of their mean size (0.05 eV without RPBE)"}, "reaction_energy_eV": {"rev-vdW-DF2": -1.16, "r²SCAN+rVV10": -1.37, "optB88-vdW": -1.15, "RPBE": -1.16, "range": "0.22 eV, 18% of their mean size (0.22 eV without RPBE)", "signs": "agree"}, "rates": {"about": "By transition-state theory, at kT/h over the highest in free energy of the top and the two sides, with no tunnelling, diffusion or count of equivalent paths. Where two fragments meet, a constant is per site, and is to be multiplied by both coverages. The adsorbate's atoms vibrate harmonically on a rigid slab, with imaginary modes and those under 50 cm⁻¹ raised to that, which understates the entropy of what is loosely bound.", "°C": [200, 300, 400], "forward": {"rev-vdW-DF2_zero_point_change_to_the_top_eV": 0.0, "rev-vdW-DF2_prefactor_over_the_top_at_300_°C_per_s": "1.5e+12", "log10_rate_constant_per_s": {"rev-vdW-DF2": [6.8, 7.8, 8.4], "r²SCAN+rVV10": [7.4, 8.3, 8.8], "optB88-vdW": [7.1, 8.0, 8.6], "RPBE": [7.7, 8.5, 9.0], "range": [0.9, 0.7, 0.6], "range_without_RPBE": [0.6, 0.5, 0.4]}}, "backward": {"rev-vdW-DF2_zero_point_change_to_the_top_eV": -0.01, "rev-vdW-DF2_prefactor_over_the_top_at_300_°C_per_s": "2.3e+12", "log10_rate_constant_per_s": {"rev-vdW-DF2": [-5.3, -2.2, 0.0], "r²SCAN+rVV10": [-7.0, -3.6, -1.2], "optB88-vdW": [-5.0, -1.9, 0.2], "RPBE": [-4.4, -1.5, 0.6], "range": [2.6, 2.1, 1.8], "range_without_RPBE": [2.0, 1.7, 1.4]}}}, "in_rev-vdW-DF2": {"apart": {"SiBr2Cl*": "Si to 1 Si and 2 Ti; Br to 1 Ti (×2)", "Br*": "Br to 1 Ti", "SiBrCl*": "Cl to 1 Ti; Si to 3 Si and 2 Ti; Br to 1 Ti"}, "along_the_path": {"before": {"eV_against_the_top_on_the_structures_mesh": 0.0, "parting_Si2–Br4_Å": 2.43, "bonded": "Cl to 1 Ti; Si to 1 Si; Br to 1 Ti"}, "top": {"eV_against_the_top_on_the_structures_mesh": 0.0, "parting_Si2–Br4_Å": 2.45, "bonded": "Cl to 1 Ti; Si to 1 Si; Br to 1 Ti"}, "after": {"eV_against_the_top_on_the_structures_mesh": -1.32, "parting_Si2–Br4_Å": 4.14, "bonded": "Cl to 1 Ti; Si to 3 Si and 2 Ti; Br to 2 Ti"}}, "at_the_top": {"bonds_to_the_slab_Å": {"Cl1–Ti(s)": [2.5], "Si2–Si(s)": [2.38], "Br4–Ti(s)": [2.65]}, "own_bonds_Å": {"Cl1–Si2": 2.26, "Si2–Br3": 2.27, "Si2–Br4": 2.45}, "bader_charge_e": -0.61, "bader_charges_e": {"Cl1": -0.69, "Si2": 1.24, "Br3": -0.61, "Br4": -0.55}, "work_function_eV": {"clean": 4.38, "with_it": 4.7}, "d_band_centre_of_the_bonded_atoms_when_clean_eV": 0.95, "largest_move_of_a_slab_atom_Å": 0.14, "wavenumbers_cm-1": "13i 38 40 47 82 113 121 133 183 277 311 386", "structure_Å": "Cl1 0.00 0.00 2.41; Si2 -2.21 0.14 1.93; Br3 -3.02 1.17 3.78; Br4 -2.65 -2.21 2.50; Ti(s) 0.64 0.12 0.00; Si(s) -1.91 1.21 -0.16; Ti(s) -2.99 -3.08 0.03"}}, "notes": ["Past the top further bonds part, to give SiBr* + Br* + Cl*, so the path doesn't end at the equation's products, and any backward rate follows only from detailed balance."], "run_times": ["a search for a fragment's poses with the learned potential PET-MAD (76 atoms): 646 s on 16 vCPUs (Intel Xeon).", "a search for a step's saddles with the learned potential PET-MAD (76 atoms): 2,253 s on 16 vCPUs (Intel Xeon).", "rev-vdW-DF2 search for a saddle and its ends in our DFT code, with the learned potential PET-MAD choosing the steps, 2 runs (76 atoms): 123 to 2,351 s each on 16 vCPUs (AMD EPYC, Intel Xeon).", "rev-vdW-DF2 relaxation of a slab in our DFT code (72 atoms): 31 s on 16 vCPUs (AMD EPYC).", "rev-vdW-DF2 single point on a slab in our DFT code, with a search for lower electronic states, 3 runs (72 to 76 atoms): 14 to 363 s each on 16 vCPUs (AMD EPYC, Intel Xeon).", "r²SCAN+rVV10 single point on a slab in our DFT code, with a search for lower electronic states, 2 runs (72 to 76 atoms): 104 to 331 s each on 16 vCPUs (AMD EPYC, Intel Xeon).", "optB88-vdW single point on a slab in our DFT code, with a search for lower electronic states, 2 runs (72 to 76 atoms): 31 to 45 s each on 16 vCPUs (AMD EPYC).", "RPBE single point on a slab in our DFT code, with a search for lower electronic states, 2 runs (72 to 76 atoms): 40 to 48 s each on 16 vCPUs (Intel Xeon).", "searches for saddles and their ends with a learned potential, and not DFT (76 atoms): 16 s on one shared H100.", "rev-vdW-DF2 force constants of an adsorbate by finite differences in our DFT code (76 atoms): 468 s on 16 vCPUs (Intel Xeon)."]}